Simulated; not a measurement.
{"formula": "Bi4O7", "space_group": "P-1", "property": "point defect", "of": {"defect": "N on O's site", "site": ["O", "2i", 0.1113, 0.9113, 0.7733]}, "method": {"name": "r²SCAN supercell at one k-point, searched from several starting structures in PBEsol, corrected for its size, and set against HSE06's band edges", "program": "VASP 6.6.1, with our DFT code for the band edges and the permittivity, and pydefect 0.10.1 for the correction", "known_error": "Twenty-four acceptors' levels were 0.26 eV from measured ones on average, and mostly too deep; formation energies were 0.5 eV off for Schottky and Frenkel pairs, nearly all in halides, and a like calculation of neutral oxygen vacancies was 0.8 eV off."}, "notes": ["Only the nearest neighbours are listed, so longer bonds may be left out.", "The remaining notes are on the crystal's structure and ground state.", "The gap in r²SCAN is typically 20 to 30% too narrow, by our tests."], "caution": "Some of these results are doubtful; see the notes after them.", "structure": {"cell": {"a": 6.768, "b": 7.008, "c": 7.817, "alpha": 72.69, "beta": 88.8, "gamma": 76.67}, "sites": [["Bi", "1a", 0, 0, 0], ["Bi", "1b", 0, 0, 0.5], ["Bi", "2i", 0.2631, 0.4889, 0.3807], ["Bi", "2i", 0.2739, 0.5193, 0.875], ["Bi", "2i", 0.4837, 0.0065, 0.7586], ["O", "2i", 0.1113, 0.9113, 0.7733], ["O", "2i", 0.1017, 0.6817, 0.535], ["O", "2i", 0.1063, 0.6836, 0.1304], ["O", "2i", 0.2861, 0.0463, 0.4372], ["O", "2i", 0.2844, 0.068, 0.0234], ["O", "2i", 0.4758, 0.3759, 0.6907], ["O", "2i", 0.4739, 0.3387, 0.132]], "relaxed_in": "r²SCAN", "starting_structure": "a measured one from the Crystallography Open Database"}, "values": {"host_band_gap_eV": 2.19, "stable_charges": null, "transition_levels": [{"charges": "+3/+2", "above_valence_band_eV": 0.56, "below_conduction_band_eV": 1.63}, {"charges": "+2/+1", "above_valence_band_eV": null, "below_conduction_band_eV": null}, {"charges": "+1/-1", "above_valence_band_eV": null, "below_conduction_band_eV": null}], "formation_energy_with_fermi_level_at_valence_band_top_eV": {"+3": 1.77, "+2": 2.33, "+1": null, "-1": 5.79}, "formation_energy_with_fermi_level_in_mid_gap_eV": null, "growth_for_these_energies": {"chemical_potentials_from_elements_at_0_K_eV": {"N": -1.07, "O": -0.33}, "in_equilibrium_with": ["solid Bi₂O₃ from the Materials Project", "solid Bi₅O₇(NO₃) from the Materials Project"]}, "unpaired_electrons": {"+3": 0, "+2": 1, "+1": 0, "-1": 0}}, "ground_state": {"method": "r²SCAN", "program": "our DFT code", "energy_above_hull_meV_per_atom": 0, "magnetic_order": "none"}, "notes_on_the_results": {"notes": ["Charges from +3 to −1 were calculated, in a supercell of 66 atoms whose images lie 10.2 Å apart. There, at one mean-value k-point, away from Γ, VASP relaxed 17 defect structures with PBEsol, and then, with r²SCAN, the best at each charge that the defect held. A relaxation stops, often at its first step in the second functional, once it is predicted to gain under 4 meV more in the first or 8 meV in the second, and that gain is counted. One that runs out of steps may have up to 50 meV left. The size correction (after Kumagai and Oba) uses a static permittivity of 22 to 46 by axis. Of three sites it is on the one that is lowest at a charge of −1, by 0.39 and 0.51 eV in PBEsol. Its other charges were started only there, and on another site its levels may differ. Of the seven sites that O has, only three were calculated.", "Aligned by the mean electrostatic potential, HSE06's valence-band top lies 0.46 eV below r²SCAN's, and its conduction-band bottom 0.23 eV above r²SCAN's, whose gap is 1.49 eV with the supercell's settings. These values leave out spin–orbit coupling, which narrows the ground state's gap by 0.04 eV. Unless it is said below, a deep level stays put while those edges move, so its depth changes by that edge's shift.", "At a charge of −1, it has 4 Bi at 2.13 to 2.55 Å, where O had 4 Bi at 2.12 to 2.74 Å. At a charge of +2, with one unpaired electron and 78% of the atoms' spin on one N and one O, it has 1 O at 1.24 Å, where O had 2 Bi at 2.13 Å, and lies 1.9 Å off the site, and one O atom has moved 1.5 Å towards the defect's site. At a charge of +3, it has 1 O at 1.21 Å, where O had 2 Bi at 2.13 Å, and lies 1.9 Å off the site, and one O atom has moved 1.6 Å towards the defect's site.", "At a charge of +1 it or the atoms near it can rearrange, but the best such structure that was found misses being stable by 0.66 eV where it comes nearest: it has 1 O at 1.24 Å and 1 Bi at 2.28 Å, where O had 2 Bi at 2.13 Å, and lies 0.6 Å off the site, and 2 O atoms have moved 1.3 to 1.6 Å towards the defect's site.", "By these energies the crystal can't form from O₂ at 1000 K and 1 bar (−1.10 eV for O), so the growth that needs the least of that gas is taken, whether or not it is the best.", "These further numbers aren't settled. A state at a charge of 0 isn't counted, since a carrier might trap itself more deeply. If it is counted, then by r²SCAN's own states, at +3, +2, +1, 0 and −1, the metastable (0/−1) lies 0.48 eV above the valence-band top, and (+2/−1) lies 1.03 eV below the conduction-band bottom.", "The closed shell at a charge of +1 came out unstable beside a stable open one, from whose structure it wasn't started. So a lower form or spin of it may have been missed, and its energy and levels aren't settled. That charge may be the lowest in mid-gap, so the energy there isn't settled. A charge of 0 may be stable too, since there is only a bound on its energy.", "These numbers aren't settled, and are only for information. The charges that came out stable are +3, +2 and −1. With the Fermi level at the valence-band top, the formation energy came out at 4.14 eV at a charge of +1. Counted from the valence-band top, the runs put the level (+2/−1) at 1.15 eV. In mid-gap the formation energy came out at 4.52 eV."]}, "run_times": {"this_property": ["Our DFT code, r²SCAN single point (22 atoms, 36 k-points): 19 s on 4 vCPUs (Intel Xeon Platinum 8488C).", "Our DFT code, HSE06 single point with band energies (22 atoms, 36 k-points, bands at 5 k-points): 4.5 min on 16 vCPUs (AMD EPYC).", "Our DFT code, r²SCAN single point with band energies (22 atoms, 60 k-points, bands at 4 k-points): 7 s on 16 vCPUs (AMD EPYC).", "Our DFT code, r²SCAN DFPT Γ-point phonons, permittivity and Born charges with their ground state (22 atoms, 48 k-points, 48-point k-mesh for the density and further k-points of its own for the field's response): 3.1 min on 16 vCPUs (AMD EPYC).", "pydefect, finite-size charge corrections, 18 runs: 2 to 4 s each on 4 vCPUs (Intel Xeon), summing to 41 s.", "Its runs, timed or not, include those on the perfect crystal, and any on an element, but not those behind its hull of competing phases."]}}